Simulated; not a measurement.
{"formula": "Cu3VSe4", "space_group": "P-43m", "property": "orbital make-up of the electronic states", "method": {"name": "r²SCAN, with Löwdin's projections of the states", "program": "our DFT code", "known_error": "In our tests on 61 crystals, our DFT code and VASP agreed within 0.05 eV on a centre and 1 point on a share nine times in ten, but another choice of orbitals often changes a share by 10 to 60% of itself, and typically moves a centre by 0.1 eV, or by 0.3 for an early metal's d and 0.7 for a metal's p."}, "notes": ["Our DFT code projects the states on free atoms' orbitals, made orthogonal by Löwdin's method, and our own script averages over energy, so counts and shares are approximate.", "A shell's centre is the mean energy of the middle 80% of its filled states, over all its element's atoms, and its marks are the means around their 10% and 90% points. Its count includes its share of the bonds, so a formally empty shell has one too.", "Energies are from the valence-band top, and states are counted down to −12 eV, or −17 for V 3d and Se 4p. A shell may have gaps between its marks, so its centre is a mean and needn't be a level. Weight in a distant band can pull a mark far out, and the centre too.", "The shares of the highest filled and the lowest empty state are means over any states that are degenerate with them. Those within 0.3 eV can differ, since a flatter band nearby can outweigh that state.", "The rest of the states lies in shells that aren't named, such as most elements' outer s, or in no orbital, as between the atoms. Most metals' empty p shells aren't projected on, so their neighbours' counts and shares take in part of that weight.", "These states are calculated without spin–orbit coupling, which would split Se 4p.", "The remaining notes are on the crystal's structure and ground state.", "r²SCAN puts Cu's and Ag's filled d levels too high, so such a compound's gap is typically 0.6 to 1.1 eV too narrow, and can close."], "values": {"filled_shells": {"Cu 3d": {"electrons_per_atom": 9.7, "centre_eV": -2.52, "lower_mark_eV": -4.1, "upper_mark_eV": -1.2}, "V 3d": {"electrons_per_atom": 3.9, "centre_eV": -2.54, "lower_mark_eV": -5.8, "upper_mark_eV": -0.9}, "Se 4p": {"electrons_per_atom": 4.6, "centre_eV": -3.48, "lower_mark_eV": -5.3, "upper_mark_eV": -0.9}}, "shares_within_0.3_eV_of_the_valence_band_top_percent": {"Se 4p": 60, "Cu 3d": 37, "V 3d": 1, "the rest": 3}, "shares_within_0.3_eV_of_the_conduction_band_bottom_percent": {"V 3d": 68, "Se 4p": 19, "Cu 3d": 9, "the rest": 4}, "shares_of_the_highest_filled_state_percent": {"Se 4p": 62, "Cu 3d": 36, "the rest": 2}, "shares_of_the_lowest_empty_state_percent": {"V 3d": 63, "Se 4p": 19, "Cu 3d": 10, "the rest": 8}}, "structure": {"cell": {"a": 5.582}, "sites": [["Cu", "3c", 0, 0.5, 0.5], ["V", "1b", 0.5, 0.5, 0.5], ["Se", "4e", 0.2572, 0.2572, 0.2572]], "relaxed_in": "r²SCAN", "starting_structure": "a calculated one from the Materials Project"}, "ground_state": {"method": "r²SCAN", "program": "our DFT code", "energy_above_hull_meV_per_atom": 0, "magnetic_order": "none"}, "run_times": {"this_property": ["Our DFT code, r²SCAN single point with density of states (8 atoms, 6×6×6 k-mesh, 10×10×10 k-mesh for the density of states): 17 s on 4 vCPUs (AMD EPYC)."]}}